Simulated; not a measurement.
{"formula": "TlMo3Se3", "space_group": "P6_3/m", "property": "Bader charges", "method": {"name": "r²SCAN, with Bader's analysis of the density", "program": "our DFT code", "known_error": "In our tests on over 100 crystals, our DFT code's and VASP's mean charges of an element differed by 0.01 e in the median, and by about 0.3 e at most, in perchlorates, where our DFT code's match a calculation with all the electrons."}, "notes": ["A Bader charge is not an oxidation state: in a salt it's usually smaller, and in an alloy it also counts how the atoms share the space.", "Our own script averages the atoms' charges, and gives any maximum of the density on a bond between two like atoms of a non-metal or metalloid to those atoms.", "Electrons between the atoms, as in an electride, count as an atom's unless the density has a maximum there.", "The values leave out spin–orbit coupling."], "caution": "The crystal's structure or ground state is in some doubt; see the notes after the results.", "structure": {"cell": {"a": 9.14, "c": 4.492}, "sites": [["Tl", "2c", "1/3", "2/3", 0.25], ["Mo", "6h", 0.0313, 0.1799, 0.25], ["Se", "6h", 0.3598, 0.2957, 0.25]], "relaxed_in": "r²SCAN", "starting_structure": "a calculated one from the Materials Project"}, "values": {"mean_charges_e": {"Tl": 0.63, "Mo": 0.65, "Se": -0.86}, "mean_basin_volumes_Å3": {"Tl": 30.2, "Mo": 14.6, "Se": 29.6}}, "ground_state": {"method": "r²SCAN", "program": "our DFT code", "energy_above_hull_meV_per_atom": 0, "magnetic_order": "none"}, "notes_on_the_results": {"notes": ["The remaining notes are on the crystal's structure and ground state.", "The ground state's bands, in r²SCAN, touch or overlap only slightly, and that functional can close a real gap."]}, "run_times": {"this_property": ["Our DFT code, r²SCAN single point with Bader charges (14 atoms, 144 k-points): 20 s on 4 vCPUs (AMD EPYC)."]}}